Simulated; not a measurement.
{"series": "The Σ53 (720)[001] symmetric tilt boundary in fcc crystals", "what_changes": "the crystal", "about": "These values are gathered from the members' own records, and the series may have further members that aren't given here. A pair of members is compared in the methods that have both. The methods disagree on it if two put it in opposite orders, each by more than any stated margin, and it's otherwise too close to tell if one is within that margin. Signs are counted likewise. A percentage is null where the mean size is within the margin. Agreement between methods doesn't show that they're right.", "quantities": [{"quantity": "the boundary's energy, in J/m²", "methods_and_checks": ["DFT at 0 K in the DFT code, on the lowest form that a search with potentials found, but for any that was set aside. r²SCAN relaxed it, and PBEsol and RPBE are single points, scaled to their own bulk volumes. The parted faces keep the boundary's repeat, with no larger reconstruction, and may keep part of the boundary. This sort missed its lab check, of clean boundaries in metals. The median of three of our higher-energy boundaries stood for a polycrystal. The energies were measured hot, and ours are at 0 K. Works of separation are unchecked."], "members": [{"member": "Al", "note": "With all its atoms free, the cleaved cell's thin grains or its second boundary changed, and r²SCAN's work of separation was 1.65 J/m². So the half of it around that boundary was held, which can leave the work a few per cent high.", "r²SCAN": 0.686, "PBEsol": 0.569, "RPBE": 0.499}, {"member": "Cu", "r²SCAN": 1.009, "PBEsol": 1.056, "RPBE": 0.819}, {"member": "Ir", "r²SCAN": 1.99, "PBEsol": 2.16, "RPBE": 1.816}, {"member": "Rh", "r²SCAN": 1.68, "PBEsol": 1.851, "RPBE": 1.507}], "agreement": {"margin": 0.02, "all methods": {"on_each_member's_sign": {"agree": 4, "disagree": 0}, "on_each_pair's_order": {"agree": 6, "disagree": 0}}, "PBEsol against r²SCAN": {"on_each_member's_sign": {"agree": 4, "disagree": 0}, "on_each_pair's_order": {"agree": 6, "disagree": 0}, "mean_difference": 0.0678, "mean_absolute_difference_as_percent_of_the_mean_size": 9.4, "mean_absolute_difference_in_changes_between_members_as_percent_of_their_mean_size": 21.5}, "RPBE against r²SCAN": {"on_each_member's_sign": {"agree": 4, "disagree": 0}, "on_each_pair's_order": {"agree": 6, "disagree": 0}, "mean_difference": -0.181, "mean_absolute_difference_as_percent_of_the_mean_size": 13.5, "mean_absolute_difference_in_changes_between_members_as_percent_of_their_mean_size": 1.4}}}, {"quantity": "the work of separation, in J/m²", "methods_and_checks": ["DFT at 0 K in the DFT code, on the lowest form that a search with potentials found, but for any that was set aside. r²SCAN relaxed it, and PBEsol and RPBE are single points, scaled to their own bulk volumes. The parted faces keep the boundary's repeat, with no larger reconstruction, and may keep part of the boundary. This sort missed its lab check, of clean boundaries in metals. The median of three of our higher-energy boundaries stood for a polycrystal. The energies were measured hot, and ours are at 0 K. Works of separation are unchecked."], "members": [{"member": "Al", "note": "With all its atoms free, the cleaved cell's thin grains or its second boundary changed, and r²SCAN's work of separation was 1.65 J/m². So the half of it around that boundary was held, which can leave the work a few per cent high.", "r²SCAN": 1.64, "PBEsol": 1.79, "RPBE": 1.36}, {"member": "Cu", "r²SCAN": 2.79, "PBEsol": 2.93, "RPBE": 1.93}, {"member": "Ir", "r²SCAN": 4.62, "PBEsol": 4.86, "RPBE": 3.74}, {"member": "Rh", "r²SCAN": 3.91, "PBEsol": 4.2, "RPBE": 3.05}], "agreement": {"margin": 0.04, "all methods": {"on_each_member's_sign": {"agree": 4, "disagree": 0}, "on_each_pair's_order": {"agree": 6, "disagree": 0}}, "PBEsol against r²SCAN": {"on_each_member's_sign": {"agree": 4, "disagree": 0}, "on_each_pair's_order": {"agree": 6, "disagree": 0}, "mean_difference": 0.205, "mean_absolute_difference_as_percent_of_the_mean_size": 6.3, "mean_absolute_difference_in_changes_between_members_as_percent_of_their_mean_size": 5.4}, "RPBE against r²SCAN": {"on_each_member's_sign": {"agree": 4, "disagree": 0}, "on_each_pair's_order": {"agree": 6, "disagree": 0}, "mean_difference": -0.72, "mean_absolute_difference_as_percent_of_the_mean_size": 22.2, "mean_absolute_difference_in_changes_between_members_as_percent_of_their_mean_size": 17.9}}}, {"quantity": "the excess volume, in Å³/Å²", "methods_and_checks": ["DFT at 0 K in the DFT code, on the lowest form that a search with potentials found, but for any that was set aside. r²SCAN relaxed it, and PBEsol and RPBE are single points, scaled to their own bulk volumes. The parted faces keep the boundary's repeat, with no larger reconstruction, and may keep part of the boundary. This sort missed its lab check, of clean boundaries in metals. The median of three of our higher-energy boundaries stood for a polycrystal. The energies were measured hot, and ours are at 0 K. Works of separation are unchecked."], "members": [{"member": "Al", "note": "With all its atoms free, the cleaved cell's thin grains or its second boundary changed, and r²SCAN's work of separation was 1.65 J/m². So the half of it around that boundary was held, which can leave the work a few per cent high.", "r²SCAN": 0.44}, {"member": "Cu", "r²SCAN": 0.28}, {"member": "Ir", "r²SCAN": 0.43}, {"member": "Rh", "r²SCAN": 0.36}]}]}